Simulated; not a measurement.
{"formula": "Zr6TiPd", "space_group": "I4/mmm", "property": "Bader charges", "method": {"name": "r²SCAN, with Bader's analysis of the density", "program": "our DFT code", "known_error": "In our tests on over 100 crystals, our DFT code's and VASP's mean charges of an element differed by 0.01 e in the median, and by about 0.3 e at most, in perchlorates, where our DFT code's match a calculation with all the electrons."}, "notes": ["Sites are numbered by element in the order of the structure's list, and are given only where an element's atoms differ by 0.05 e or more.", "A Bader charge is not an oxidation state: in a salt it's usually smaller, and in an alloy it also counts how the atoms share the space.", "Our own script averages the atoms' charges, and gives any maximum of the density on a bond between two like atoms of a non-metal or metalloid to those atoms.", "Electrons between the atoms, as in an electride, count as an atom's unless the density has a maximum there.", "The remaining notes are on the crystal's structure and ground state.", "r²SCAN can give a metal moments that are too large, or that the real one lacks, and can choose the wrong order."], "caution": "The crystal's structure or ground state is in some doubt; see the notes after the results.", "values": {"mean_charges_e": {"Zr": 0.3, "Ti": 0.22, "Pd": -2.01}, "charges_of_unlike_sites_e": {"Zr1": -0.01, "Zr2": 0.45}, "mean_basin_volumes_Å3": {"Zr": 21.3, "Ti": 16.5, "Pd": 26.7}}, "structure": {"cell": {"a": 4.714, "c": 15.368}, "sites": [["Zr", "4e", 0, 0, 0.2434], ["Zr", "8g", 0, 0.5, 0.1145], ["Ti", "2a", 0, 0, 0], ["Pd", "2b", 0, 0, 0.5]], "relaxed_in": "r²SCAN", "starting_structure": "a calculated one from the Alexandria database"}, "ground_state": {"method": "r²SCAN", "program": "our DFT code", "energy_above_hull_meV_per_atom": 76, "magnetic_order": "antiferromagnetic", "kind_of_order_is_decided_in_this_method": false}, "notes_on_the_results": {"notes": ["The remaining notes are on the crystal's structure and ground state.", "The magnetic order is undecided, since the lowest states are too close to rank with confidence."]}, "run_times": {"this_property": ["Our DFT code, r²SCAN single point with Bader charges (32 atoms, 128 k-points, spin-polarised): 3.4 min on 16 vCPUs (AMD EPYC)."]}}